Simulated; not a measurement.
{"formula": "BaCa(CO3)2", "space_group": "P321", "property": "electric field gradients and quadrupole couplings", "method": {"name": "r²SCAN", "program": "dft", "known_error": "In our tests on 74 crystals, 83 quadrupole couplings of various elements lay typically 10% from the measured ones, and within 25% four times in five, though small ones can be far off."}, "notes": ["The gradients are for atoms at rest. Vzz is the tensor's principal value of largest size. A coupling is the size of eQVzz/h, for the isotope's tabulated quadrupole moment Q (Stone, IAEA, INDC(NDS)-0833, 2021). A site's number counts its element's sites in the structure's order.", "The remaining notes are on the crystal's structure and ground state.", "The gap in r²SCAN is typically 20 to 30% too narrow, by our tests."], "caution": "Some of these results are doubtful; see the notes after them.", "structure": {"cell": {"a": 8.69, "c": 6.125}, "sites": [["Ba", "3e", 0.3122, 0, 0], ["Ca", "3f", 0.6387, 0, 0.5], ["C", "2c", 0, 0, 0.2656], ["C", "2d", "1/3", "2/3", 0.1833], ["C", "2d", "1/3", "2/3", 0.6439], ["O", "6g", 0.0051, 0.8547, 0.2593], ["O", "6g", 0.1791, 0.6539, 0.1807], ["O", "6g", 0.1902, 0.5139, 0.6401]], "relaxed_in": "r²SCAN", "starting_structure": "a measured one from the Crystallography Open Database"}, "values": {"sites": {"Ba": {"Vzz_1e21_V_per_m2": 3.75, "asymmetry": 0.14, "isotope": "137Ba", "quadrupole_coupling_size_MHz": 21.4, "highest_NQR_line_MHz": 10.7}, "Ca": {"Vzz_1e21_V_per_m2": 1.22, "asymmetry": 0.82, "isotope": "43Ca", "quadrupole_coupling_size_MHz": 1.2, "highest_NQR_line_MHz": 0.239}, "C1": {"Vzz_1e21_V_per_m2": 3.05, "asymmetry": 0.0}, "C2": {"Vzz_1e21_V_per_m2": 3.15, "asymmetry": 0.0}, "C3": {"Vzz_1e21_V_per_m2": 3.05, "asymmetry": 0.0}, "O1": {"Vzz_1e21_V_per_m2": -12.0, "asymmetry": 0.99, "isotope": "17O", "quadrupole_coupling_size_MHz": 7.4, "highest_NQR_line_MHz": 1.96}, "O2": {"Vzz_1e21_V_per_m2": -12.1, "asymmetry": 0.95, "Vzz_axis": "at right angles to c", "isotope": "17O", "quadrupole_coupling_size_MHz": 7.48, "highest_NQR_line_MHz": 2.0}, "O3": {"Vzz_1e21_V_per_m2": 11.4, "asymmetry": 0.87, "Vzz_axis": "at right angles to c (towards a neighbouring C)", "isotope": "17O", "quadrupole_coupling_size_MHz": 7.06, "highest_NQR_line_MHz": 1.91}}}, "ground_state": {"method": "r²SCAN", "program": "dft", "energy_above_hull_meV_per_atom": 0, "magnetic_order": "none"}, "notes_on_the_results": {"notes": ["By Löwdin's projections, O1's p orbital along the axis of Vzz holds 1.81 electrons, and the two across it 1.53 each on average; O2's p orbital along the axis of Vzz holds 1.80 electrons, and the two across it 1.53 each on average; O3's p orbital along the axis of Vzz holds 1.43 electrons, and the two across it 1.72 each on average. These counts move charge from anions to cations, so they compare only between sites with like neighbours, and to about 0.03 electron. In our tests such counts followed large changes of a gradient, but not always those of about 10%.", "Where the asymmetry is near 1, Vzz's sign and axis say little."]}, "run_times": {"this_property": ["r²SCAN single point with electric field gradients (30 atoms, 150 k-points): 15 s on 16 vCPUs (AMD EPYC).", "r²SCAN single point (30 atoms, 150 k-points): 21 s on 16 vCPUs (AMD EPYC).", "Together these used 9.6 vCPU-minutes."]}}